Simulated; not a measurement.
{"formula": "LiAgPa2O6", "space_group": "R3", "property": "orbital make-up of the electronic states", "method": {"name": "r²SCAN, with Löwdin's projections of the states", "program": "our DFT code", "known_error": "In our tests on 61 crystals, our DFT code and VASP agreed within 0.05 eV on a centre and 1 point on a share nine times in ten, but another choice of orbitals often changes a share by 10 to 60% of itself, and typically moves a centre by 0.1 eV, or by 0.3 for an early metal's d and 0.7 for a metal's p."}, "notes": ["Our DFT code projects the states on free atoms' orbitals, made orthogonal by Löwdin's method, and our own script averages over energy, so counts and shares are approximate.", "A shell's centre is the mean energy of the middle 80% of its filled states, over all its element's atoms, and its marks are the means around their 10% and 90% points. Its count includes its share of the bonds, so a formally empty shell has one too.", "What a shell has below the lowest energy that is counted, as in the 2s bands of N, O and F, is left out, so its count can be short.", "Energies are from the valence-band top, and states are counted down to −12 eV. A shell may have gaps between its marks, so its centre is a mean and needn't be a level. Weight in a distant band can pull a mark far out, and the centre too.", "In reality the 5f states of Pa are much changed by spin–orbit coupling and by correlation, which are left out, so their figures are only a rough guide.", "The shares of the highest filled and the lowest empty state are means over any states that are degenerate with them. Those within 0.3 eV can differ, since a flatter band nearby can outweigh that state.", "The rest of the states lies in shells that aren't named, such as most elements' outer s, or in no orbital, as between the atoms. Most metals' empty p shells aren't projected on, so their neighbours' counts and shares take in part of that weight.", "The d shell of Pa is wide enough to take in part of the neighbours' states, so its weight in the filled states can be too high.", "The remaining notes are on the crystal's structure and ground state.", "Few compounds of Pa have been made, so a missing competing phase is likelier than usual.", "Where empty 5f levels set the gap, that in r²SCAN can be far narrower than a hybrid functional's, and we haven't tested it against measurement.", "With spin–orbit coupling a gap in r²SCAN is usually too narrow, so it needn't be nearer the real one than the gap without."], "structure": {"cell": {"a": 5.649, "c": 15.224}, "sites": [["Li", "3a", 0, 0, 0], ["Ag", "3a", 0, 0, 0.4703], ["Pa", "3a", 0, 0, 0.2207], ["Pa", "3a", 0, 0, 0.7134], ["O", "9b", 0.0217, 0.3343, 0.2998], ["O", "9b", 0.0711, 0.7244, 0.7946]], "relaxed_in": "r²SCAN", "starting_structure": "a calculated one from the Alexandria database"}, "values": {"filled_shells": {"Ag 4d": {"electrons_per_atom": 9.8, "centre_eV": -1.72, "lower_mark_eV": -3.6, "upper_mark_eV": -0.3}, "Pa 6d": {"electrons_per_atom": 1.6, "centre_eV": -3.49, "lower_mark_eV": -4.4, "upper_mark_eV": -1.7}, "Pa 5f": {"electrons_per_atom": 1.5, "centre_eV": -2.08, "lower_mark_eV": -3.5, "upper_mark_eV": -0.7}, "O 2p": {"electrons_per_atom": 4.7, "centre_eV": -2.44, "lower_mark_eV": -4.1, "upper_mark_eV": -0.7}}, "shares_within_0.3_eV_of_the_valence_band_top_percent": {"O 2p": 50, "Ag 4d": 41, "Pa 5f": 5, "Pa 6d": 1, "the rest": 3}, "shares_within_0.3_eV_of_the_conduction_band_bottom_percent": {"Pa 5f": 96, "O 2p": 1, "Pa 6d": 1, "the rest": 2}, "shares_of_the_highest_filled_state_percent": {"O 2p": 47, "Ag 4d": 42, "Pa 5f": 7, "Pa 6d": 1, "the rest": 3}, "shares_of_the_lowest_empty_state_percent": {"Pa 5f": 80, "O 2p": 2, "the rest": 17}}, "ground_state": {"method": "r²SCAN", "program": "our DFT code", "energy_above_hull_meV_per_atom": 59, "magnetic_order": "none"}, "run_times": {"this_property": ["Our DFT code, r²SCAN single point with density of states (10 atoms, 6×6×6 k-mesh, 12×12×12 k-mesh for the density of states): 32 s on 16 vCPUs (AMD EPYC)."]}}